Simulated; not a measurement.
{"formula": "Co2HfGa", "space_group": "Fm-3m", "property": "magnetic moments under pressure", "method": {"name": "r²SCAN, from cells of slightly less and more volume with the shape and atoms relaxed, at 0 K", "program": "dft", "known_error": "In our tests of r²SCAN on three strongly magnetic metals, the net moment's fall with pressure was within 12% of the measured one in two of them, but three times too small in YFe₂, and in 29 crystals whose d ln m/d ln V was 1 or more, another meta-GGA found no magnetic order in half, and typically differed by a factor of two in the rest."}, "notes": ["The values leave out spin–orbit coupling.", "The remaining notes are on the crystal's structure and ground state.", "r²SCAN can give a metal moments that are too large, or that the real one lacks, and can choose the wrong order."], "caution": "The crystal's structure or ground state is in some doubt; see the notes after the results.", "values": {"log_moment_slope_with_log_volume": 1.76, "hydrostatic_bulk_modulus_GPa": 164}, "structure": {"cell": {"a": 6.02}, "sites": [["Co", "8c", 0.25, 0.25, 0.25], ["Hf", "4a", 0, 0, 0], ["Ga", "4b", 0.5, 0.5, 0.5]], "relaxed_in": "r²SCAN", "starting_structure": "a calculated one from the Materials Project"}, "ground_state": {"method": "r²SCAN", "program": "dft", "energy_above_hull_meV_per_atom": 0, "magnetic_order": "antiferromagnetic"}, "notes_on_the_results": {"notes": ["With 2% less and more volume (steps of 0.02 in ln V), and the shape and atoms relaxed, in the same magnetic order, the pressure changes by +3.43 and −3.12 GPa, which is a bulk modulus of 164 GPa.", "The integral of the spin density's size, which is 0.69 μB per atom, changes by −3.51% when squeezed and by +3.51% when stretched, so d ln m/d ln V is 1.76.", "The remaining notes are on the crystal's structure and ground state.", "In its magnetic order, a distortion strains the crystal by up to 2.4%, which is averaged out in the structure that is given."]}, "run_times": {"this_property": ["r²SCAN relaxation in a fixed cell, 5 runs (8 atoms, 768 k-points, spin-polarised, 1 step): 12 to 15 s each on 16 vCPUs (AMD EPYC), summing to 64 s."]}}